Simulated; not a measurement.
{"formula": "Ba4AsI5", "space_group": "C2/m", "property": "Bader charges", "method": {"name": "r²SCAN+rVV10, with Bader's analysis of the density", "program": "our DFT code", "known_error": "In our tests on over 100 crystals, our DFT code's and VASP's mean charges of an element differed by 0.01 e in the median, and by about 0.3 e at most, in perchlorates, where our DFT code's match a calculation with all the electrons."}, "notes": ["A Bader charge is not an oxidation state: in a salt it's usually smaller, and in an alloy it also counts how the atoms share the space.", "Our own script averages the atoms' charges, and gives any maximum of the density on a bond between two like atoms of a non-metal or metalloid to those atoms.", "The values leave out spin–orbit coupling.", "The remaining notes are on the crystal's structure and ground state.", "The gap of a halide in r²SCAN+rVV10 is typically 25 to 35% too narrow, by our tests."], "structure": {"cell": {"a": 21.4, "b": 4.931, "c": 9.474, "beta": 108.09}, "sites": [["Ba", "4i", 0.1613, 0, 0.1125], ["Ba", "4i", 0.497, 0, 0.765], ["As", "2a", 0, 0, 0], ["I", "2c", 0, 0, 0.5], ["I", "4i", 0.332, 0, 0.1473], ["I", "4i", 0.328, 0, 0.6318]], "relaxed_in": "r²SCAN+rVV10", "starting_structure": "a calculated one from the Alexandria database"}, "values": {"mean_charges_e": {"Ba": 1.43, "As": -1.89, "I": -0.77}, "mean_basin_volumes_Å3": {"Ba": 29.9, "As": 49.7, "I": 58.5}}, "ground_state": {"method": "r²SCAN+rVV10", "program": "our DFT code", "energy_above_hull_meV_per_atom": 53, "magnetic_order": "none"}, "notes_on_the_results": {"notes": ["The basins leave out 3% of the cell, where the density is under 0.001 electrons per bohr³."]}, "run_times": {"this_property": ["Our DFT code, r²SCAN+rVV10 single point with Bader charges (10 atoms, 96 k-points): 15 s on 16 vCPUs (Intel Xeon)."]}}